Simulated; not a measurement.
{"formula": "Mg3Pt12Ga", "space_group": "P4/mmm", "property": "optical response and colour of a metal", "method": {"name": "r²SCAN", "program": "dft", "known_error": "In our tests on 21 metals, its reflectance near 633 nm missed the measured one by 4 percentage points in the median, but by 19 to 28 in copper, TiN and AuAl₂, and in an earlier test by 38 in VN."}, "notes": ["The spectrum is that of independent particles, without local fields or spin–orbit coupling. The free electrons' damping isn't calculated, but taken as 0.1 eV. The transitions between bands are smeared by 0.1 eV, and their lifetimes, which would smooth peaks and dips, are left out.", "A reflectance is a flat surface's at normal incidence, and the colour is that of its mirror reflection in daylight. They and ε are means over polarisations. The film is free-standing and has that mean ε, and the sunlight is AM1.5G. The sphere is far smaller than the wavelength, and a value for a range is a mean over photon energy. The dip is the lowest clear local minimum from 390 to 750 nm, and its place is only rough.", "The lowest plasmon is taken as the first energy at which ε₁ rises through zero with an ε₂ under 2, or under 5 if that zero is sharp. The strongest peak of energy loss can lie far higher. Over 8 eV ε₁ often grazes zero, so the plasmon can be many eV wide, and another zero could have counted. Its energy hasn't been tested against measurement."], "values": {"unscreened_plasma_energy_of_free_electrons_eV": 5.0, "least_unscreened_plasma_energy_over_polarisations_eV": 4.24, "polarisation_of_plasmon_and_onset": "across c", "lowest_plasmon_eV": 20.37, "interband_onset_eV": null, "reflectance_percent": {"450 nm": 65, "550 nm": 67, "633 nm": 59, "650 nm": 59}, "permittivity_at_633_nm": {"ε1": 0.23, "ε2": 28}, "dip_in_reflectance": {"wavelength_nm": 650, "reflectance_percent": 59}, "interband_ε2": {"0.5 eV": 69, "0.75 eV": 49, "1 eV": 36, "1.25 eV": 35, "1.5 eV": 31, "2 eV": 29, "3 eV": 13, "5 eV": 5.9}, "colour_CIELAB": {"L*": 84, "a*": -4, "b*": 0, "C*": 4}, "sunlight_absorbed_by_an_opaque_piece_percent": 33, "daylight_through_a_10_nm_film_percent": 14, "width_of_hyperbolic_range_eV": 0.0, "absorption_of_a_small_sphere_in_water_um2_per_um3": {"400 to 700 nm": 12, "700 to 1350 nm": 4.3}, "mean_interband_ε2_from_800_to_2500_nm": 42}, "structure": {"cell": {"a": 3.924, "c": 15.688}, "sites": [["Mg", "1a", 0, 0, 0], ["Mg", "2g", 0, 0, 0.2512], ["Pt", "1c", 0.5, 0.5, 0], ["Pt", "1d", 0.5, 0.5, 0.5], ["Pt", "2h", 0.5, 0.5, 0.251], ["Pt", "4i", 0, 0.5, 0.1254], ["Pt", "4i", 0, 0.5, 0.3767], ["Ga", "1b", 0, 0, 0.5]], "relaxed_in": "r²SCAN", "starting_structure": "a calculated one from the Alexandria database"}, "ground_state": {"method": "r²SCAN", "program": "dft", "energy_above_hull_meV_per_atom": 5, "magnetic_order": "none"}, "notes_on_the_results": {"notes": ["The free electrons' plasma energy is 5.00 eV (5.3 across c and 4.2 along c). The plasmon is given for light polarised across c, where the crystal conducts best. That polarisation's ε₁ first rises through zero at 1.89 eV, but with an ε₂ of 27 that is too damped to count as a plasmon. The lowest zero that is sharp, or has little loss, is the plasmon at 20.37 eV.", "For light polarised across c, the ε₂ of the transitions between bands is already over 1 at 0.3 eV, the lowest energy that is looked at, so no onset is given. A clear window, in which it stays under 1 just above the plasmon, is looked for only where the plasmon lies under 5 eV.", "At 633 nm, by axis, ε is 0.68 + 28i across c and −0.66 + 27i along c.", "Between 0.5 and 5 eV, a small sphere of it in water absorbs with its most prominent peak at 4.72 eV, where its cross-section for each volume is 91 μm² per μm³ and ε is −2.5 + 5.1i. The sphere's plasmon needs ε₁ near −3.5 and a small ε₂.", "From 7.66 eV to 8 eV, the highest that is looked at, ε₁ is negative for one polarisation and positive for another, and that is the widest of several such stretches. But to count as hyperbolic it has to be larger in size than ε₂ in both, and no such range is 0.05 eV wide. Within that stretch it comes nearest at 7.92 eV, where ε is −0.06 + 4.4i across c and 0.06 + 4.5i along c."]}, "run_times": {"this_property": ["r²SCAN single point with independent-particle optics (16 atoms, 256 k-points, 128-point k-mesh for the optics, 267 bands, k·p interpolation between the k-points): 6.8 min on 4 vCPUs (Intel Xeon)."]}}